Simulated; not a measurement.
{"formula": "Au3InGaSb", "space_group": "P2_1/m", "property": "band gap", "method": {"name": "HSE06, without phonons or spin–orbit coupling, but for the values that name the coupling", "program": "dft", "known_error": "In our tests HSE06 closed several narrow gaps, of up to 0.3 eV, and an optical one of 0.75 eV. A zero can also be false where the real crystal has a lower symmetry."}, "values": {"band_gap_eV": 0.0, "band_gap_with_spin_orbit_eV": 0.0}, "structure": {"cell": {"a": 7.828, "b": 3.892, "c": 8.144, "beta": 94.62}, "sites": [["Au", "2e", 0.1006, 0.25, 0.2071], ["Au", "2e", 0.3824, 0.25, 0.9306], ["Au", "2e", 0.7361, 0.25, 0.5519], ["In", "2e", 0.4714, 0.25, 0.297], ["Ga", "2e", 0.8287, 0.25, 0.9965], ["Sb", "2e", 0.1368, 0.25, 0.6634]], "relaxed_in": "r²SCAN", "starting_structure": "a calculated one from the Alexandria database"}, "ground_state": {"method": "r²SCAN", "program": "dft", "energy_above_hull_meV_per_atom": 57, "band_gap_eV": 0.0, "band_gap_with_spin_orbit_eV": 0.0, "magnetic_order": "none"}, "notes_on_the_results": {"notes": ["When HSE06 is made self-consistent with spin–orbit coupling, there is still no gap."]}, "run_times": {"this_property": ["HSE06 single point with band energies (12 atoms, 72 k-points, bands at 9 k-points): 27 s on 16 vCPUs (AMD EPYC).", "r²SCAN+SOC single point with band energies (12 atoms, 108 k-points, with a search for the band edges over many further k-points): 32 s on 16 vCPUs (AMD EPYC).", "HSE06+SOC single point with band energies (12 atoms, 72 k-points, bands at 4 k-points): 10 min on 32 vCPUs (Intel Xeon).", "Together these used 5.7 vCPU-hours."]}}